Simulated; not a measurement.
{"formula": "Y2Ni3PtGa4", "space_group": "P-4m2", "property": "Bader charges", "method": {"name": "r²SCAN, with Bader's analysis of the density", "program": "our DFT code", "known_error": "In our tests on over 100 crystals, our DFT code's and VASP's mean charges of an element differed by 0.01 e in the median, and by about 0.3 e at most, in perchlorates, where our DFT code's match a calculation with all the electrons."}, "notes": ["Sites are numbered by element in the order of the structure's list, and are given only where an element's atoms differ by 0.05 e or more.", "A Bader charge is not an oxidation state: in a salt it's usually smaller, and in an alloy it also counts how the atoms share the space.", "Our own script averages the atoms' charges, and gives any maximum of the density on a bond between two like atoms of a non-metal or metalloid to those atoms.", "Electrons between the atoms, as in an electride, count as an atom's unless the density has a maximum there.", "The values leave out spin–orbit coupling."], "values": {"mean_charges_e": {"Y": 1.76, "Ni": -0.69, "Pt": -1.25, "Ga": -0.05}, "charges_of_unlike_sites_e": {"Ni1": -0.22, "Ni2": -0.92, "Ga1": -0.12, "Ga2": -0.11, "Ga3": 0.01}, "mean_basin_volumes_Å3": {"Y": 15.2, "Ni": 16.0, "Pt": 23.1, "Ga": 15.7}}, "structure": {"cell": {"a": 4.003, "c": 10.255}, "sites": [["Y", "2g", 0, 0.5, 0.2615], ["Ni", "1a", 0, 0, 0], ["Ni", "2g", 0, 0.5, 0.6312], ["Pt", "1b", 0.5, 0.5, 0], ["Ga", "1c", 0.5, 0.5, 0.5], ["Ga", "1d", 0, 0, 0.5], ["Ga", "2g", 0, 0.5, 0.8585]], "relaxed_in": "r²SCAN", "starting_structure": "a calculated one from the Alexandria database"}, "ground_state": {"method": "r²SCAN", "program": "our DFT code", "energy_above_hull_meV_per_atom": 35, "magnetic_order": "none"}, "run_times": {"this_property": ["Our DFT code, r²SCAN single point with Bader charges (10 atoms, 576 k-points): 59 s on 4 vCPUs (AMD EPYC)."]}}